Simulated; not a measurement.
{"formula": "PbZnInBr5", "space_group": "C2/c", "property": "relaxed structure and formation energy", "method": {"name": "r²SCAN+rVV10", "program": "dft"}, "notes": ["A learned potential took the relaxation's first steps, and DFT finished it. No distortion of lower symmetry was looked for, except any that an order of spins or orbitals brings, so the crystal may be unstable against one.", "The values with spin–orbit coupling rest on a further run, with no atom moved. All the others leave it out. In our tests on four compounds of Pb, formation energies lay 0.12 eV per atom below measured enthalpies on average without the coupling, and 0.03 below with it.", "The hull is built from a list of measured and predicted phases of these elements, in the same method. Most of those were relaxed by a learned potential and then loosely by DFT, which in a few left the potential's cell as it was.", "Without spin–orbit coupling, which lowers free atoms of Tl, Pb, Bi and Po, the cohesive energy is too high.", "A label such as Br1 counts that element's sites, in the structure's order.", "Our list of phases has no other structure of this formula, so none was compared.", "Without spin–orbit coupling, the gap in r²SCAN+rVV10 of a halide of Tl or Pb is typically about 10% too narrow.", "With spin–orbit coupling a gap in r²SCAN+rVV10 is usually too narrow, so it needn't be nearer the real one than the gap without."], "structure": {"cell": {"a": 9.384, "b": 12.644, "c": 10.167, "beta": 114.07}, "sites": [["Pb", "4a", 0, 0, 0], ["Zn", "4e", 0, 0.3174, 0.25], ["In", "4e", 0, 0.6431, 0.25], ["Br", "4e", 0, 0.8875, 0.25], ["Br", "8f", 0.1354, 0.2119, 0.1398], ["Br", "8f", 0.1708, 0.4245, 0.4501]], "relaxed_in": "r²SCAN+rVV10", "before_relaxation": {"source": "a calculated one from the Alexandria database", "space_group": "C2/c", "cell": {"a": 9.698, "b": 12.75, "c": 10.693, "beta": 114.76}, "sites": [["Pb", "4a", 0, 0, 0], ["Zn", "4e", 0, 0.3171, 0.25], ["In", "4e", 0, 0.6499, 0.25], ["Br", "4e", 0, 0.8976, 0.25], ["Br", "8f", 0.1302, 0.212, 0.1408], ["Br", "8f", 0.17, 0.4308, 0.4362]]}}, "values": {"formation_energy_eV_per_atom": -0.906, "energy_above_hull_meV_per_atom": 58, "cohesive_energy_eV_per_atom": 2.76, "band_gap_eV": 3.16, "gap_is_direct": false, "least_direct_gap_eV": 3.25, "density_g_per_cm3": 4.75, "volume_Å3_per_atom": 34.42, "magnetic_order": "none", "formation_energy_with_spin_orbit_eV_per_atom": -0.867, "band_gap_with_spin_orbit_eV": 2.67, "least_direct_gap_with_spin_orbit_eV": 2.78, "dimensions_of_bonding": 3, "is_polar": false, "nearest_neighbours_Å": {"Zn–Br": 2.41, "Pb–Br": 2.91, "In–Br": 3.09}, "neighbours": {"Pb": "6 Br (2 at 2.91, 2 at 3.06 and 2 at 3.07 Å) [PbBr₆ octahedron, angles 80 to 100°]", "Zn": "4 Br (2 at 2.41 and 2 at 2.43 Å) [ZnBr₄ tetrahedron, angles 102 to 114°]", "In": "5 Br (1 at 3.09, 2 at 3.25 and 2 at 3.42 Å) [4 more Br at 4.07 Å]", "Br1": "2 Pb at 2.91 Å and 1 In at 3.09 Å", "Br2": "1 Zn at 2.41 Å, 1 Pb at 3.06 Å and 1 In at 3.25 Å", "Br3": "1 Zn at 2.43 Å, 1 Pb at 3.07 Å and 1 In at 3.42 Å"}, "lowest_mixture_of_other_formulas": [{"formula": "Pb2InBr5", "space_group": "P2_1/c", "share_of_atoms": 0.5, "formation_energy_eV_per_atom": -0.985, "structure_is_by_analogy": true}, {"formula": "ZnBr2", "space_group": "I4_1/acd", "share_of_atoms": 0.375, "formation_energy_eV_per_atom": -1.011, "structure_is_from": "the Materials Project"}, {"formula": "InBr", "space_group": "Cmcm", "share_of_atoms": 0.125, "formation_energy_eV_per_atom": -0.741, "structure_is_from": "the Materials Project"}], "energy_above_that_mixture_meV_per_atom": 58}, "notes_on_the_results": {"notes": ["Through its 6 Br, Pb shares edges with 2 In, and corners with 2 Pb (Pb–Br–Pb 122°), 4 Zn and 2 In. Through its 4 Br, Zn shares an edge with 1 In, and corners with 4 Pb and 2 In. Through its 5 Br, In shares edges with 2 Pb and 1 Zn, and corners with 2 Pb and 2 Zn.", "The formation energy is relative to fcc Pb, hcp Zn, fcc In and solid Br₂.", "No moments survive from a start with parallel spins.", "The band gap is indirect, from a point near k = (0.11, 1, −0.5) to a point near k = (0.21, 0, −0.12). The least direct gap lies at a point near k = (0.17, 0.17, −0.12). Here k is in the reciprocal axes of the conventional cell."], "on_the_method": {"known_error": "On compounds with a large volume per atom in our tests, it missed measured formation enthalpies by 0.06 eV per atom and volumes by 1.7% on average. Its competing phases and elements may have used any of our builds. Put on one zero, their energies agreed within 0.13 meV per atom in nine of ten, but about one magnetic run in fifty ended in another state."}}, "run_times": {"relaxation_and_ground_state": ["The learned potential PET-MAD, first guess at the structure, which DFT may not use (16 atoms): 17 s on 4 vCPUs (AMD EPYC).", "r²SCAN+rVV10 single point (16 atoms, 3×3×3 k-mesh, spin-polarised): 9 s on 16 vCPUs (Intel Xeon).", "r²SCAN+rVV10 single point (16 atoms, 16 k-points): 16 s on 4 vCPUs (Intel Xeon).", "r²SCAN+rVV10 relaxation, 2 runs (16 atoms): 10 s (3×3×3 k-mesh, 7 steps) and 20 s (84 k-points, 2 steps) on 16 vCPUs (Intel Xeon).", "r²SCAN+rVV10 single point with band energies, 4 runs (16 atoms, 3×3×3 k-mesh): from 10 s (bands at 10 k-points) to 18 s (bands at 63 k-points) on 16 vCPUs (Intel Xeon), summing to 55 s.", "r²SCAN+rVV10+SOC single point with band energies, 2 runs (16 atoms, 16 k-points): 24 s (with a search for the band edges over many further k-points) and 39 s (bands at 14 k-points) on 16 vCPUs (Intel Xeon).", "Together these used 44 vCPU-minutes."]}}